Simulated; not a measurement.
{"formula": "InSb2Se", "space_group": "P2_1/m", "property": "plasma frequency and Fermi velocity", "method": {"name": "r²SCAN+rVV10", "program": "The DFT code and BoltzTraP2 26.3.1", "known_error": "In our tests on 28 metals, its plasma frequencies missed the measured ones by 13% in the median and were mostly too high, most of all in the magnets Fe and FeSn, at 1.7 and 2.6 times the measured."}, "notes": ["BoltzTraP2 interpolated the bands from 660 irreducible k-points. The sums over the Fermi surface are at 300 K, without spin–orbit coupling. The plasma frequency is Drude's, unscreened. All electrons are taken to have one mean free path λ, which isn't calculated. Correlations that make electrons heavier are left out."], "structure": {"cell": {"a": 6.293, "b": 4.081, "c": 9.205, "beta": 104.88}, "sites": [["In", "2e", 0.1354, 0.25, 0.3777], ["Sb", "2e", 0.4638, 0.25, 0.8871], ["Sb", "2e", 0.9169, 0.25, 0.8773], ["Se", "2e", 0.7203, 0.25, 0.4277]], "relaxed_in": "r²SCAN+rVV10", "starting_structure": "a calculated one from the Alexandria database"}, "values": {"plasma_frequency_eV": 3.15, "rms_fermi_velocity_1e5_m_per_s": 7.01, "resistivity_times_mean_free_path_1e-16_ohm_m2": 37.3, "lowest_plasma_frequency_eV": 1.14, "highest_plasma_frequency_eV": 4.8, "resistivity_times_mean_free_path_along_best_axis_1e-16_ohm_m2": 17.0, "resistivity_times_mean_free_path_along_worst_axis_1e-16_ohm_m2": 246}, "ground_state": {"method": "r²SCAN+rVV10", "program": "dft", "energy_above_hull_meV_per_atom": 71, "magnetic_order": "none"}, "notes_on_the_results": {"notes": ["The plasma frequency is 4.80 eV along b, 2.34 at 2° from the normal to the ab plane and 1.14 at 2° from a, with a root mean square of 3.15. On their own k-mesh, these sums have 0.22 states per eV and atom at the Fermi level.", "The resistivity times λ is 17.0 × 10⁻¹⁶ Ω m² along b, 56.9 normal to the ab plane and 246 along a, with a harmonic mean of 37.3."]}, "run_times": {"this_property": ["r²SCAN+rVV10 single point with band energies, 5 runs (8 atoms, 210 k-points): from 8 s (bands at 99 k-points) to 19 s (bands at 320 k-points) on 16 vCPUs (AMD EPYC), summing to 77 s.", "BoltzTraP2, band interpolation and Boltzmann transport, 3 runs (8 atoms, 4 bands): from 3 s (99 irreducible k-points) to 4 s (660 irreducible k-points) on 4 vCPUs (Intel Xeon), summing to 10 s.", "Together these used 21 vCPU-minutes."]}}